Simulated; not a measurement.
{"formula": "SrMgO2", "space_group": "Pnma", "property": "band gap", "method": {"name": "HSE06, without phonons or spin–orbit coupling, but for the values that name the coupling", "program": "dft", "known_error": "In our tests on four oxides of alkali or alkaline-earth metals to which it gave over 4 eV, HSE06 was 1.0 to 1.7 eV narrower than the measured band gap."}, "notes": ["In hindsight, the tests on four oxides probably overstate HSE06's error by about a fifth, since for Li₂O and CaO they set its indirect gap against a measured one that is probably direct. With its direct gaps for those two, HSE06 is about 0.8 to 1.35 eV too narrow."], "caution": "The crystal's structure or ground state is in some doubt; see the notes after the results.", "values": {"band_gap_eV": 5.25, "gap_type": "direct", "valence_top_at": "Γ", "conduction_bottom_at": "Γ", "least_direct_gap_eV": 5.25, "band_gap_with_spin_orbit_eV": 5.25}, "structure": {"cell": {"a": 5.828, "b": 3.35, "c": 11.313}, "sites": [["Sr", "4c", 0.1723, 0.25, 0.1309], ["Mg", "4c", 0.3152, 0.25, 0.8685], ["O", "4c", 0.0712, 0.25, 0.7435], ["O", "4c", 0.25, 0.25, 0.4585]], "relaxed_in": "r²SCAN", "starting_structure": "a calculated one from the Open Quantum Materials Database"}, "ground_state": {"method": "r²SCAN", "program": "dft", "energy_above_hull_meV_per_atom": 104, "band_gap_eV": 4.38, "magnetic_order": "none"}, "notes_on_the_results": {"notes": ["Spin–orbit coupling doesn't change the gap in r²SCAN on this structure, and so is taken not to change HSE06's.", "The remaining notes are on the crystal's structure and ground state.", "Started from a learned potential's guess instead, DFT relaxes the crystal into another form, with space group Pnma and 13.22 Å³ per atom, which is 17 meV per atom lower, and which the energy above the hull doesn't count."]}, "run_times": {"this_property": ["HSE06 single point with band energies (16 atoms, 30 k-points, bands at 6 k-points): 16 s on 16 vCPUs (AMD EPYC).", "r²SCAN+SOC single point with band energies (16 atoms, 48 k-points, with a search for the band edges over many further k-points): 10 s on 16 vCPUs (AMD EPYC).", "Together these used 6.9 vCPU-minutes.", "Of these, the runs added for a study of the band edges with spin–orbit coupling (methods run: r²SCAN+SOC) used 2.7 vCPU-minutes.", "A calculation may also rest on runs that weren't added for it."]}}